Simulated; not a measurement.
{"material": "ZrO2 with Y on 6.25% of the cation sites and Nb on 6.25% of the cation sites, as a (001) film at 0% biaxial strain", "wanted": "its permittivity, stiffness and piezoelectric constants", "series": ["Fluorite oxides with 2 Y on cation sites and 2 Nb on cation sites, in a cell of 32 formula units, as a (001) film at 0% strain: the host changes", "ZrO2 with 2 X on cation sites and 2 Nb on cation sites, in a cell of 32 formula units, as a (001) film at 0% strain: the element X changes", "ZrO2 with 2 Y on cation sites and 2 Nb on cation sites, in a cell of 32 formula units, as a (001) film: the strain changes"], "method": "Plane-wave PAW DFT in our DFT code, at 0 K, in a neutral periodic cell of 32 formula units, Zr28Y2Nb2O64, with a smooth cutoff centred at 570 eV (510 in HSE06). Structures were searched with the learned potential PET-MAD, and relaxed on the forces of r²SCAN+rVV10. The cations are in one fixed quasi-random arrangement. The search for the tetragonal phase leans against forms in which Hf and Zr lose their eighth bond, so such a form can lie lower. The film is a bulk cell with no surfaces, whose plane is held at this strain from the same composition's stress-free polar phase (positive is tensile). It can stretch and shear out of that plane. The other phases are clamped to that plane, each in the lowest of the orientations that fit it best. One that wasn't found may last in an orientation that fits less well. Values in r²SCAN, PBEsol and LDA are each relaxed again in that functional, on its own lattice. Gaps are between the last filled and the first empty level on four k-points that include Γ, after a search for lower electronic states, and HSE06's are on the r²SCAN+rVV10 structures. Optical permittivities and Born charges are by perturbation theory, on k-points that our DFT code refines. The ions' harmonic response, the stiffness and the Berry phases are by finite differences on the k-point (¼, ¼, ¼).", "definitions": "Permittivities are relative and at fixed strain, stiffnesses are at fixed field, and piezoelectric constants are the proper ones. All are those of one domain, with no part from moving walls, hopping defects or a change of phase. Axes 1, 2 and 3 are x, y and z, which lie along or near each cell's a, b and c. In the polar phase a is the long axis, and c points along the polarisation as counted from the fluorite structure. The tetragonal phase has a cell like the fluorite's, and its fourfold axis is that of its largest shift, which is usually a. d33f is along the normal of the film, with the plane across it clamped. A mean is a third of the trace. Stiffnesses are the slopes of the stress in the strained state, and C13 is that of σ3. The effective polar frequency is that at which one vibration with all the Born charges' strength would give the ions' part of the permittivity. The shifts are means along axis 3, for a field or a strain along it, and linearity is tested only there. Coordinations are Hoppe's effective ones.", "known_errors": ["Mean errors of r²SCAN+rVV10 against measurements at room temperature, with marks that were set beforehand: monoclinic and polar fluorites' static permittivity, 17% on 4 values (mark 25%); bulk yttria-stabilised zirconia's static permittivity, 21% on 4 values (mark 20%) and 44% on 1 change with doping, which misses; doped tetragonal and cubic films' static permittivity, 41% on 6 values (mark 25%), which misses; yttria-stabilised zirconia's optical permittivity, 9% on 1 value (mark 10%).", "For HfO2 and its alloys alone, the sizes were off by these amounts: static permittivity −31 to +145% (8 values).", "For ZrO2 and its alloys alone, the sizes were off by these amounts: static permittivity −11 to +27% (6 values); optical permittivity +9% (1 value).", "Laboratories differ by up to about half on these permittivities. Stiffnesses, piezoelectric constants, strained films and uncompensated vacancies weren't checked against measurements.", "Against denser k-meshes, in one or two doped cells, the semilocal permittivities, stiffnesses and e33 moved by 0.2% at most, and the shears' e by under 2%, but the one k-point splits tetragonal HfO2's two equal principal values by up to 6%.", "In 16 polar cells VASP, along our DFT code's patterns of shifts, differed on average by 2.9% in the ions' part of ε33, 3.7% in e33 and 0.6% in C33.", "In 3 doped hafnias, the standard deviation between two or three quasi-random arrangements was 0 to 2% in the monoclinic phase's mean static permittivity, 1 to 5% in the polar one's, 18 to 39% in the tetragonal one's and 7 to 43% in e33.", "In 5 doped zirconias, the standard deviation between two or three quasi-random arrangements was 0 to 1% in the monoclinic phase's mean static permittivity, 1 to 10% in the polar one's, 2 to 7% in the tetragonal one's and 3 to 32% in e33."], "phases": {"polar orthorhombic (Pca2₁)": {"mean_static_permittivity": {"r²SCAN+rVV10": 26.1, "r²SCAN": 27.0, "PBEsol": 27.4, "LDA": 25.4}, "static_permittivity_normal_to_the_film": {"r²SCAN+rVV10": 28.0, "r²SCAN": 29.2, "PBEsol": 28.6, "LDA": 26.5}, "static_permittivity_11_22_33": {"r²SCAN+rVV10": [22.1, 28.1, 28.0], "r²SCAN": [22.5, 29.4, 29.2], "PBEsol": [23.4, 30.2, 28.6], "LDA": [21.9, 27.8, 26.5]}, "mean_optical_permittivity": {"r²SCAN+rVV10": 5.09, "r²SCAN": 5.07, "PBEsol": 5.56, "LDA": 5.55}, "e33_C_per_m2": {"r²SCAN+rVV10": -1.74, "r²SCAN": -1.59, "PBEsol": -1.62, "LDA": -1.83}, "e31_C_per_m2": {"r²SCAN+rVV10": -1.87, "r²SCAN": -2.21, "PBEsol": -1.72, "LDA": -1.29}, "e32_C_per_m2": {"r²SCAN+rVV10": -1.97, "r²SCAN": -2.0, "PBEsol": -1.83, "LDA": -1.72}, "e15_C_per_m2": {"r²SCAN+rVV10": -0.27, "r²SCAN": -0.33, "PBEsol": -0.27, "LDA": -0.18}, "e24_C_per_m2": {"r²SCAN+rVV10": 0.79, "r²SCAN": 0.8, "PBEsol": 0.83, "LDA": 0.83}, "d33f_pm_per_V": {"r²SCAN+rVV10": -4.81, "r²SCAN": -4.32, "PBEsol": -4.59, "LDA": -5.05}, "C11_C22_C33_GPa": {"r²SCAN+rVV10": [358, 378, 365], "r²SCAN": [331, 376, 370], "PBEsol": [349, 367, 355], "LDA": [390, 386, 365]}, "C23_C13_C12_GPa": {"r²SCAN+rVV10": [123, 106, 139], "r²SCAN": [122, 96, 126], "PBEsol": [123, 108, 139], "LDA": [131, 126, 161]}, "C44_C55_C66_GPa": {"r²SCAN+rVV10": [85, 85, 121], "r²SCAN": [83, 78, 115], "PBEsol": [79, 80, 116], "LDA": [84, 90, 127]}, "gap_eV": {"r²SCAN+rVV10": 3.59, "r²SCAN": 3.6, "PBEsol": 3.16, "LDA": 3.18, "HSE06": 4.69}, "lattice_constants_A": {"r²SCAN+rVV10": [5.276, 5.069, 5.092], "r²SCAN": [5.293, 5.08, 5.107], "PBEsol": [5.262, 5.059, 5.079], "LDA": [5.217, 5.023, 5.039]}, "what_explains_them_in_r²SCAN+rVV10": {"angles_deg": [89.8, 89.9, 90.0], "volume_per_cation_site_A3": 34.04, "density_g_per_cm3": 6.009, "by_element": {"Y": {"coordination": 6.8, "bond_A": 2.263, "bader_charge_e": 2.25, "mean_born_charge_e": 4.04, "shift_against_O_pm_per_MV_per_cm": 1.0, "shift_against_O_pm_per_percent_of_strain": -1.74}, "Zr": {"coordination": 6.7, "bond_A": 2.146, "bader_charge_e": 2.69, "mean_born_charge_e": 5.39, "shift_against_O_pm_per_MV_per_cm": 0.94, "shift_against_O_pm_per_percent_of_strain": -1.23}, "Nb": {"coordination": 6.4, "bond_A": 2.043, "bader_charge_e": 2.88, "mean_born_charge_e": 6.26, "shift_against_O_pm_per_MV_per_cm": 0.91, "shift_against_O_pm_per_percent_of_strain": -1.17}, "O": {"coordination": 3.3, "bond_A": 2.141, "bader_charge_e": -1.34, "mean_born_charge_e": -2.68}}, "mean_stress_in_the_plane_GPa": 0.0, "anions'_mean_polar_shift_A": 0.285, "effective_polar_frequency_per_cm": 299, "ions'_part_of_the_permittivity_33": {"linear": 23.0, "between fields of ±1 MV/cm": 23.0}, "with_the_ions_clamped": {"e33_C_per_m2": 0.66, "C33_GPa": 421}, "ions'_part_of_e33_C_per_m2": {"linear": -2.4, "between strains of ±0.5%": -2.4}}}, "tetragonal (P4₂/nmc)": {"orientation": "It has its fourfold axis in the film's plane.", "mean_static_permittivity": {"r²SCAN+rVV10": 48.6, "r²SCAN": 52.2, "PBEsol": 54.0, "LDA": 46.0}, "static_permittivity_normal_to_the_film": {"r²SCAN+rVV10": 67.4, "r²SCAN": 71.9, "PBEsol": 76.4, "LDA": 63.3}, "static_permittivity's_principal_values": {"r²SCAN+rVV10": [19.1, 58.7, 68.0], "r²SCAN": [19.0, 65.6, 72.1], "PBEsol": [20.5, 64.3, 77.3], "LDA": [20.9, 52.9, 64.1]}, "mean_optical_permittivity": {"r²SCAN+rVV10": 5.08, "r²SCAN": 5.04, "PBEsol": 5.55, "LDA": 5.56}, "gap_eV": {"r²SCAN+rVV10": 3.78, "r²SCAN": 3.82, "PBEsol": 3.35, "LDA": 3.29, "HSE06": 4.87}, "lattice_constants_A": {"r²SCAN+rVV10": [5.276, 5.069, 5.088], "r²SCAN": [5.293, 5.08, 5.103], "PBEsol": [5.262, 5.059, 5.074], "LDA": [5.217, 5.023, 5.029]}, "share_of_Hf_and_Zr_with_eight_bonds_of_those_that_vacancies_allow": {"r²SCAN+rVV10": 1.0, "r²SCAN": 0.96, "PBEsol": 1.0, "LDA": 1.0}, "what_explains_them_in_r²SCAN+rVV10": {"angles_deg": [89.8, 90.2, 90.0], "volume_per_cation_site_A3": 34.02, "density_g_per_cm3": 6.013, "by_element": {"Y": {"coordination": 7.6, "bond_A": 2.307, "bader_charge_e": 2.26, "mean_born_charge_e": 4.03, "shift_against_O_pm_per_MV_per_cm": 2.29}, "Zr": {"coordination": 6.4, "bond_A": 2.146, "bader_charge_e": 2.69, "mean_born_charge_e": 5.44, "shift_against_O_pm_per_MV_per_cm": 2.51}, "Nb": {"coordination": 4.4, "bond_A": 1.926, "bader_charge_e": 2.84, "mean_born_charge_e": 6.13, "shift_against_O_pm_per_MV_per_cm": 3.6}, "O": {"coordination": 3.1, "bond_A": 2.136, "bader_charge_e": -1.34, "mean_born_charge_e": -2.7}}, "mean_stress_in_the_plane_GPa": 0.7, "anions'_mean_tetragonal_shift_along_a_b_c_A": [0.28, 0.07, 0.03], "effective_polar_frequency_per_cm": 208, "ions'_part_of_the_permittivity_33": {"linear": 62.1, "between fields of ±1 MV/cm": 62.5}}}, "monoclinic (P2₁/c)": {"orientation": "It has its long axis (when stress-free) along the film's normal and its twofold axis in the film's plane.", "mean_static_permittivity": {"r²SCAN+rVV10": 20.7, "r²SCAN": 21.1, "PBEsol": 21.5, "LDA": 20.1}, "static_permittivity_normal_to_the_film": {"r²SCAN+rVV10": 16.9, "r²SCAN": 17.2, "PBEsol": 17.5, "LDA": 16.4}, "static_permittivity's_principal_values": {"r²SCAN+rVV10": [16.5, 22.3, 23.1], "r²SCAN": [16.9, 23.1, 23.4], "PBEsol": [17.2, 23.2, 24.1], "LDA": [16.2, 21.5, 22.7]}, "mean_optical_permittivity": {"r²SCAN+rVV10": 4.96, "r²SCAN": 4.92, "PBEsol": 5.38, "LDA": 5.38}, "gap_eV": {"r²SCAN+rVV10": 3.62, "r²SCAN": 3.58, "PBEsol": 3.15, "LDA": 3.19, "HSE06": 4.69}, "lattice_constants_A": {"r²SCAN+rVV10": [5.276, 5.069, 5.276], "r²SCAN": [5.293, 5.08, 5.311], "PBEsol": [5.262, 5.059, 5.286], "LDA": [5.217, 5.023, 5.236]}, "what_explains_them_in_r²SCAN+rVV10": {"angles_deg": [98.5, 90.0, 90.0], "volume_per_cation_site_A3": 34.88, "density_g_per_cm3": 5.864, "by_element": {"Y": {"coordination": 6.8, "bond_A": 2.252, "bader_charge_e": 2.24, "mean_born_charge_e": 4.0, "shift_against_O_pm_per_MV_per_cm": 0.43}, "Zr": {"coordination": 6.7, "bond_A": 2.141, "bader_charge_e": 2.68, "mean_born_charge_e": 5.32, "shift_against_O_pm_per_MV_per_cm": 0.48}, "Nb": {"coordination": 6.4, "bond_A": 2.044, "bader_charge_e": 2.88, "mean_born_charge_e": 6.29, "shift_against_O_pm_per_MV_per_cm": 0.49}, "O": {"coordination": 3.4, "bond_A": 2.138, "bader_charge_e": -1.33, "mean_born_charge_e": -2.65}}, "mean_stress_in_the_plane_GPa": -0.7, "effective_polar_frequency_per_cm": 342, "ions'_part_of_the_permittivity_33": {"linear": 12.2, "between fields of ±1 MV/cm": 12.2}}}}, "r²SCAN+rVV10_structure_of_the_polar_phase": {"cell_A": [[10.551, 0.0, 0.0], [0.0, 10.138, 0.0], [0.018, 0.043, 10.184]], "fractional_positions": {"Y": "0.9875 0.9925 0.9981; 0.4869 0.4955 0.4990", "Zr": "0.9838 0.9915 0.4998; 0.0153 0.7572 0.7485; 0.0137 0.7588 0.2508; 0.9858 0.4918 0.9992; 0.9847 0.4917 0.5004; 0.0160 0.2578 0.7473; 0.0176 0.2591 0.2502; 0.7650 0.9910 0.7516; 0.7656 0.9908 0.2502; 0.7365 0.7599 0.0037; 0.7334 0.7605 0.5030; 0.7655 0.4919 0.2481; 0.7324 0.2570 0.0022; 0.7362 0.2568 0.4984; 0.4845 0.9913 0.9988; 0.4858 0.9929 0.5028; 0.5131 0.7584 0.7483; 0.5153 0.7606 0.2496; 0.4851 0.4921 0.0007; 0.5140 0.2588 0.7506; 0.2641 0.9896 0.7501; 0.2623 0.9912 0.2470; 0.2344 0.7558 0.9981; 0.2335 0.7588 0.4983; 0.2655 0.4891 0.7505; 0.2660 0.4923 0.2503; 0.2332 0.2577 0.0017; 0.2360 0.2588 0.5009", "Nb": "0.7659 0.4904 0.7514; 0.5153 0.2586 0.2520", "O": "0.8633 0.8484 0.8701; 0.8824 0.8564 0.6240; 0.8658 0.8571 0.3760; 0.8760 0.8488 0.1291; 0.9303 0.5825 0.8121; 0.8120 0.5872 0.5792; 0.9305 0.5912 0.3222; 0.8156 0.5876 0.0682; 0.8578 0.3601 0.8703; 0.8846 0.3570 0.6247; 0.8643 0.3582 0.3744; 0.8854 0.3567 0.1227; 0.9270 0.0943 0.8088; 0.8139 0.0896 0.5663; 0.9309 0.0928 0.3210; 0.8095 0.0936 0.0748; 0.6162 0.8853 0.8750; 0.6330 0.9025 0.6251; 0.6159 0.8949 0.3751; 0.6322 0.8962 0.1241; 0.6876 0.6449 0.8162; 0.5688 0.6744 0.5739; 0.6801 0.6550 0.3256; 0.5687 0.6594 0.0695; 0.6174 0.3966 0.8721; 0.6457 0.3927 0.6306; 0.6143 0.3829 0.3659; 0.6322 0.3916 0.1249; 0.6766 0.1542 0.8286; 0.5651 0.1644 0.5690; 0.6776 0.1602 0.3156; 0.5595 0.1634 0.0786; 0.3661 0.8557 0.8746; 0.3840 0.8580 0.6253; 0.3657 0.8633 0.3739; 0.3861 0.8555 0.1230; 0.4342 0.5904 0.8201; 0.3099 0.5958 0.5764; 0.4277 0.5957 0.3093; 0.3157 0.5856 0.0654; 0.3674 0.3561 0.8780; 0.3788 0.3500 0.6288; 0.3679 0.3493 0.3686; 0.3896 0.3516 0.1286; 0.4324 0.0896 0.8188; 0.3166 0.0885 0.5667; 0.4378 0.1007 0.3144; 0.3154 0.0869 0.0668; 0.1215 0.8862 0.8682; 0.1329 0.8931 0.6223; 0.1133 0.8950 0.3731; 0.1393 0.8860 0.1275; 0.1780 0.6521 0.8224; 0.0614 0.6620 0.5670; 0.1810 0.6588 0.3208; 0.0628 0.6599 0.0683; 0.1136 0.3893 0.8752; 0.1330 0.3952 0.6244; 0.1170 0.3941 0.3757; 0.1361 0.3994 0.1244; 0.1807 0.1559 0.8230; 0.0672 0.1603 0.5691; 0.1846 0.1580 0.3214; 0.0716 0.1685 0.0781"}}, "run_times": ["one phase's search with PET-MAD, and its r²SCAN+rVV10 relaxations in our DFT code, 3 runs (96 atoms): 204 to 312 s each on 4 vCPUs (AMD EPYC).", "one phase's search with PET-MAD, and its r²SCAN+rVV10 relaxations in our DFT code, 3 runs (96 atoms): 144 to 221 s each on 8 vCPUs (AMD EPYC).", "one phase's r²SCAN+rVV10 relaxations in our DFT code as a clamped film, with starts and steps from PET-MAD, 3 runs (96 atoms): 144 to 474 s each on 8 vCPUs (AMD EPYC 9755, Intel Xeon).", "r²SCAN+rVV10 relaxations and responses to fields and strains, for 3 phases, in our DFT code (96 atoms): 4,706 s on 16 vCPUs (AMD EPYC 9755).", "the phases relaxed again in r²SCAN, in our DFT code, with steps from PET-MAD (96 atoms): 296 s on 8 vCPUs (Intel Xeon).", "r²SCAN relaxations and responses to fields and strains, for 3 phases, in our DFT code (96 atoms): 10,004 s on 8 vCPUs (Intel Xeon).", "the phases relaxed again in PBEsol, in our DFT code, with steps from PET-MAD (96 atoms): 230 s on 8 vCPUs (AMD EPYC 9755).", "PBEsol relaxations and responses to fields and strains, for 3 phases, in our DFT code (96 atoms): 7,078 s on 8 vCPUs (Intel Xeon).", "the phases relaxed again in LDA, in our DFT code, with steps from PET-MAD (96 atoms): 169 s on 8 vCPUs (AMD EPYC).", "LDA relaxations and responses to fields and strains, for 3 phases, in our DFT code (96 atoms): 1,580 s on 8 vCPUs (AMD EPYC).", "HSE06 single points in our DFT code, with a search for lower electronic states (96 atoms): 1,562 s on 16 vCPUs (Intel Xeon)."]}